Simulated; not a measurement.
{"property": "hyperfine couplings of a paramagnetic defect, as ESR and ENDOR would see them", "host": "α-quartz SiO₂", "formula": "SiO2", "defect": "Hf on a site of Si next to an interstitial O", "symbol": "Hf_Si–O_i", "charge": -1, "spin_S": "1/2", "method": "Every coupling is calculated by DFT, and not measured, in the plane-wave PAW program VASP 6.6.1 (a patched build), with the tensors as in Szász, Hornos, Marsman and Gali (Phys. Rev. B 88, 075202). Each is under its method's name: the screened hybrid HSE06; DD-PBE0, an unscreened hybrid with a share of 1/ε∞ = 0.417 of exact exchange (with ε∞ from r²SCAN in our DFT code); the meta-GGA r²SCAN; or the GGA PBEsol. With less exact exchange a trapped carrier tends to spread further. The cell has 144 sites, on r²SCAN's lattice from our DFT code, with the Γ point alone, a cutoff of 400 eV and the PAW files Hf_sv, O and Si_GW. The starting structure and the spin came from an earlier search over sites, shapes and spins, in r²SCAN and HSE06 in our DFT code. HSE06 relaxed it at that spin, aiming at forces under 0.05 eV/Å. Each method was then made self-consistent at that one structure and spin, from HSE06's orbitals. The contact term includes VASP's perturbative term for the core's polarisation at O, which VASP finds with a GGA's potential in every method. It leaves out the frozen core's polarisation at Hf and Si. No quadrupole coupling is given for Hf, as the field gradient there depends too much on the PAW file or on spin–orbit coupling. The calculation is scalar-relativistic, with no spin–orbit coupling, and so has no g shift and no orbital term. It has no vibrations either. Nuclear spins, moments and abundances are from EasySpin's table, after Stone (IAEA INDC(NDS)-0658 and 0650).", "lab_check": "For nuclei other than transition-metal guests' own, the method passed its check against 73 measured couplings of 45 centres: HSE06's median error in a coupling's size was 7%, with 65 within 30%. DD-PBE0's was 7%, r²SCAN's 10% and PBEsol's 19%. HSE06's median error in 16 measured quadrupole couplings' sizes was 8%, and 58 of 71 centres had the point group of their source's model. Signs weren't checked, and many of the measured values were read from abstracts or from others' tables. Another 8 measured centres have no finished calculation.", "known_error": "In tests in HSE06 on a few centres, the largest coupling of the atom with the most spin changed by up to 7% in a cell twice as large (5 centres, in SiC, AlN, Si₃N₄ and HfO₂), by up to 3% with a higher cutoff and finer grids (9 centres), and by under 1% when relaxed further (10). In the first two of those tests, weaker couplings changed by up to 11% and 6%. All of those were at the Γ point. For five more centres in smaller cells of InGaZnO₄, In₂O₃ and ZnO, three of them at a mean-value point, the higher cutoff and finer grids changed none by over 4%. In narrower gaps the spin reaches further, and the errors are larger: for Se⁺ in Si, in PBEsol, 512 sites on a mesh changed the nearest Si's coupling by about 20%, and a weaker one by over a factor of two. Each PAW file was tested on a few small radicals or free ions, against all-electron X2C in PySCF in the same functional, with the coupling's operator by our own code. Each isotope below has VASP's error in a for the worst test with s-like spin, and for the worst with pure p or d spin, whose a comes from polarisation alone, where there was such a test. Those errors are percentages of the all-electron HSE06 value, and a positive one lies on the side away from zero. With p or d spin, much of r²SCAN's and PBEsol's difference from HSE06 in a is this error in the core's treatment, so b and the atoms' spins compare the functionals more fairly. The field gradients weren't tested in that way. Quadrupole couplings of B, Zn, Ga, Ge and In may be somewhat off. Searching 61 defects again, with three times the random moves, found a lower state at 7 of their 183 stable charges (4%).", "definitions": "Couplings are for H = S·A·I, with the state's whole spin S, and include the sign of the isotope's magnetic moment. The isotropic part a is the contact term. The axial part b is half of the dipolar principal value of largest size, so an axial tensor has a + 2b along its axis and a − b across it. At g = 2, 28.0 MHz splits a line by 1 mT. Vzz is the electric field gradient's principal value of largest size, and η is |Vxx − Vyy|/|Vzz|. In the methods other than HSE06, b and Vzz are from the principal values whose axes lie nearest to HSE06's. An atom's spin is the net spin, in electrons, of all the space that is nearer to it than to any other atom, so a vacancy's is shared among its neighbours. The parts by angular momentum are those within its PAW sphere, which misses much of a diffuse orbital and can take in some of a neighbour's. Places are in Å from the defect's middle. They and the axes are in the Cartesian frame of the primitive cell below. A small v is a vacancy.", "structure_in_HSE06": {"in_words": "One O lies between the sites, with 1 Si at 1.79 Å, 1 Hf at 2.04 Å and 1 O at 2.05 Å. One O lies between the sites, with 1 Si at 1.68 Å, 1 Hf at 2.05 Å and 1 O at 2.05 Å. One Hf lies on a 4-fold site of Si, with 5 O at 1.94 to 2.05 Å. A 2-fold site of O is empty, 1.19 Å from the O, 1.04 Å from the O and 1.34 Å from the Hf. A host's atom between the sites, with an empty site beside it, has sometimes just swung aside, with its bonds whole.", "atoms_as_element_x_y_z_spin": ["O 0.27 1.07 -0.41 0.57", "O -0.82 -0.20 0.77 0.44", "Hf 0.63 -0.93 -0.47 -0.02", "Si -0.27 1.30 1.29 -0.01", "O 1.87 -1.68 0.82 0.00", "O -0.43 -2.35 -1.27 0.00", "O 1.88 -0.51 -1.93 0.00"]}, "spin_on_all_atoms_by_element": {"HSE06": {"Hf": -0.02, "O": 1.03, "Si": -0.01}, "DD-PBE0": {"Hf": -0.02, "O": 1.04, "Si": -0.02}, "r²SCAN": {"Hf": -0.02, "O": 1.03, "Si": -0.01}, "PBEsol": {"Hf": -0.01, "O": 1.02, "Si": -0.01}}, "isotopes": {"¹⁷O": {"I": "5/2", "γ/2π_MHz/T": -5.774, "Q_barn": -0.0256, "natural_abundance_percent": 0.038, "tests_on_radicals": {"with s-like spin": {"all_electron_a_in_HSE06_MHz": -275, "VASP's_error_percent": {"HSE06": 3, "r²SCAN": 15, "PBEsol": 6}}, "with pure p spin": {"all_electron_a_in_HSE06_MHz": -58.8, "VASP's_error_percent": {"HSE06": 5, "r²SCAN": 69, "PBEsol": 19}}, "VASP's_error_in_b_in_HSE06_percent": 2}}, "¹⁷⁷Hf": {"I": "7/2", "γ/2π_MHz/T": 1.728, "Q_barn": 3.37, "natural_abundance_percent": 18.6, "tests_on_radicals": {"with pure d spin": "none", "with s-like spin": {"all_electron_a_in_HSE06_MHz": 511, "VASP's_error_percent": {"HSE06": 10, "r²SCAN": 10, "PBEsol": 12}}, "VASP's_error_in_b_in_HSE06_percent": -7}}, "²⁹Si": {"I": "1/2", "γ/2π_MHz/T": -8.465, "natural_abundance_percent": 4.6832, "tests_on_radicals": {"with s-like spin": {"all_electron_a_in_HSE06_MHz": -416, "VASP's_error_percent": {"HSE06": 1, "r²SCAN": -5, "PBEsol": 2}}, "with pure p spin": {"all_electron_a_in_HSE06_MHz": -145, "VASP's_error_percent": {"HSE06": 3, "r²SCAN": -15, "PBEsol": 8}}, "VASP's_error_in_b_in_HSE06_percent": -1}}}, "about_the_shells": "No symmetry was imposed on the runs. The approximate point group has those of the crystal's operations that keep the nearby atoms within 0.07 Å (0.2 Å in a flexible network, if its bonds match), and the main spins and their couplings within 15%, in HSE06 or on a mesh if one was run. Spins and tensors are averaged over it, since the supercell and its k-point often have less symmetry than the defect. Where they split like nuclei by more than that, the group found is too low. A shell is the nuclei of one element that lie about as far from the defect's middle and whose principal values match within about 5% of the largest, by symmetry or by chance. Its values are their mean, and its place, neighbours and axis are those of one of them. Only the defect's own atoms, those with the most spin and the most strongly coupled are given, and none that lies nearly as close to the defect's image in the next cell. The values are for one frozen structure, whose spin can be gathered on fewer atoms than ESR finds. A real centre that hops or tunnels between like distortions shows their average, and one on another of the host's sites may differ.", "approximate_point_group": "C1", "shells": [{"nucleus": "¹⁷O", "count": 1, "role": "the defect's own and the one with the most spin in HSE06", "place_Å": "0.27 1.07 -0.41", "neighbours": "1 Si at 1.79 Å, 1 Hf at 2.04 Å and 1 O at 2.05 Å", "spin_on_each_atom": {"HSE06": 0.574, "DD-PBE0": 0.603, "r²SCAN": 0.561, "PBEsol": 0.533}, "spin_in_its_sphere_in_HSE06": {"s": 0.008, "p": 0.496}, "isotropic_a_MHz": {"HSE06": -29.2, "DD-PBE0": -38.2, "r²SCAN": -64.0, "PBEsol": -17.3}, "core's_part_of_a_in_HSE06_MHz": 82.1, "axial_b_MHz": {"HSE06": -95.3, "DD-PBE0": -101, "r²SCAN": -93.3, "PBEsol": -85.8}, "principal_values_in_HSE06_MHz": [-220, 66.4, 65.8], "axis_of_b_in_HSE06": "0.72 0.59 -0.37", "quadrupole_coupling_eQVzz/h_MHz": {"HSE06": -8.43, "DD-PBE0": -9.19, "r²SCAN": -8.05, "PBEsol": -7.21}, "η_in_HSE06": 0.49}, {"nucleus": "¹⁷O", "count": 1, "role": "the defect's own", "place_Å": "-0.82 -0.20 0.77", "from_the_nearest_atom_with_the_most_spin_Å": 2.05, "neighbours": "1 Si at 1.68 Å and 1 Hf at 2.05 Å", "spin_on_each_atom": {"HSE06": 0.437, "DD-PBE0": 0.426, "r²SCAN": 0.437, "PBEsol": 0.438}, "spin_in_its_sphere_in_HSE06": {"s": 0.006, "p": 0.382}, "isotropic_a_MHz": {"HSE06": -23.3, "DD-PBE0": -31.5, "r²SCAN": -48.5, "PBEsol": -13.5}, "core's_part_of_a_in_HSE06_MHz": 64.5, "axial_b_MHz": {"HSE06": -74.7, "DD-PBE0": -74.4, "r²SCAN": -74.5, "PBEsol": -71.6}, "principal_values_in_HSE06_MHz": [-173, 52.2, 50.7], "axis_of_b_in_HSE06": "-0.36 -0.56 0.74", "quadrupole_coupling_eQVzz/h_MHz": {"HSE06": -5.16, "DD-PBE0": -5.11, "r²SCAN": -5.03, "PBEsol": -4.83}, "η_in_HSE06": 0.56}, {"nucleus": "¹⁷⁷Hf", "count": 1, "role": "the defect's own", "place_Å": "0.63 -0.93 -0.47", "from_the_nearest_atom_with_the_most_spin_Å": 2.04, "neighbours": "5 O at 1.94 to 2.05 Å", "spin_on_each_atom": {"HSE06": -0.019, "DD-PBE0": -0.025, "r²SCAN": -0.017, "PBEsol": -0.011}, "spin_in_its_sphere_in_HSE06": {"s": -0.001, "p": -0.001, "d": -0.018}, "isotropic_a_MHz": {"HSE06": -40.8, "DD-PBE0": -48.0, "r²SCAN": -38.9, "PBEsol": -32.1}, "axial_b_MHz": {"HSE06": 0.87, "DD-PBE0": 0.81, "r²SCAN": 0.91, "PBEsol": 1.11}, "principal_values_in_HSE06_MHz": [-42.3, -41.0, -39.0], "axis_of_b_in_HSE06": "-0.36 -0.41 0.84"}, {"nucleus": "²⁹Si", "count": 1, "place_Å": "-0.27 1.30 1.29", "from_the_nearest_atom_with_the_most_spin_Å": 1.79, "neighbours": "5 O at 1.65 to 1.79 Å", "spin_on_each_atom": {"HSE06": -0.013, "DD-PBE0": -0.017, "r²SCAN": -0.012, "PBEsol": -0.008}, "spin_in_its_sphere_in_HSE06": {"s": -0.005, "p": -0.006, "d": -0.001}, "isotropic_a_MHz": {"HSE06": 43.4, "DD-PBE0": 52.6, "r²SCAN": 38.0, "PBEsol": 31.4}, "axial_b_MHz": {"HSE06": -1.36, "DD-PBE0": -1.58, "r²SCAN": -1.21, "PBEsol": -1.0}, "principal_values_in_HSE06_MHz": [45.3, 44.2, 40.7], "axis_of_b_in_HSE06": "0.59 0.57 -0.57"}, {"nucleus": "¹⁷O", "count": 1, "place_Å": "2.53 2.01 -1.31", "from_the_nearest_atom_with_the_most_spin_Å": 2.61, "neighbours": "2 Si at 1.59 to 1.61 Å", "spin_on_each_atom": {"HSE06": 0.016, "DD-PBE0": 0.013, "r²SCAN": 0.019, "PBEsol": 0.022}, "spin_in_its_sphere_in_HSE06": {"s": 0.001, "p": 0.012}, "isotropic_a_MHz": {"HSE06": -11.7, "DD-PBE0": -11.3, "r²SCAN": -14.1, "PBEsol": -12.9}, "core's_part_of_a_in_HSE06_MHz": 1.88, "axial_b_MHz": {"HSE06": -2.82, "DD-PBE0": -2.57, "r²SCAN": -3.38, "PBEsol": -3.62}, "principal_values_in_HSE06_MHz": [-17.3, -8.86, -8.81], "axis_of_b_in_HSE06": "0.88 0.22 -0.41", "quadrupole_coupling_eQVzz/h_MHz": {"HSE06": -5.71, "DD-PBE0": -5.82, "r²SCAN": -5.45, "PBEsol": -5.38}, "η_in_HSE06": 0.01}, {"nucleus": "²⁹Si", "count": 1, "place_Å": "2.37 0.90 -2.47", "from_the_nearest_atom_with_the_most_spin_Å": 2.96, "neighbours": "4 O at 1.59 to 1.63 Å", "spin_on_each_atom": {"HSE06": 0.0, "DD-PBE0": -0.001, "r²SCAN": 0.0, "PBEsol": 0.0}, "isotropic_a_MHz": {"HSE06": 1.24, "DD-PBE0": 1.31, "r²SCAN": 1.32, "PBEsol": 1.35}, "axial_b_MHz": {"HSE06": -0.42, "DD-PBE0": -0.44, "r²SCAN": -0.42, "PBEsol": -0.41}, "principal_values_in_HSE06_MHz": [1.69, 1.64, 0.4], "axis_of_b_in_HSE06": "-0.67 0.14 0.73"}], "agreement_between_methods": {"about": "Each is against HSE06. The overlap is 1 − Σ|s − s′|/Σ(|s| + |s′|) over all atoms, and is 1 where their spins are the same. The counts and the mean are over the shells above that have a principal value of 5 MHz or more in HSE06, and the mean is of the changes' sizes, in the principal value whose axis lies nearest to that of HSE06's largest.", "DD-PBE0": {"overlap_of_the_atoms'_spins": 0.97, "shells_with_the_same_sign_of_a": "5 of 5", "same_strongest_shell": true, "mean_change_in_the_largest_principal_value_percent": 11}, "r²SCAN": {"overlap_of_the_atoms'_spins": 0.99, "shells_with_the_same_sign_of_a": "5 of 5", "same_strongest_shell": true, "mean_change_in_the_largest_principal_value_percent": 13}, "PBEsol": {"overlap_of_the_atoms'_spins": 0.96, "shells_with_the_same_sign_of_a": "5 of 5", "same_strongest_shell": true, "mean_change_in_the_largest_principal_value_percent": 17}}, "host_crystal": {"space_group": "P3_221", "primitive_cell_Å": ["4.9192 0.0000 0.0000", "-2.4596 4.2602 0.0000", "0.0000 0.0000 5.4160"], "supercell_matrix": [[-2, 1, 0], [-2, -3, 0], [2, 1, 2]], "nearest_image_Å": 13}, "run_times": ["a rough start in PBEsol or PBEsol+U, an HSE06 relaxation, and the couplings in HSE06 and then in the three other methods, in VASP (145 atoms): 4,441 s on 16 vCPUs (AMD EPYC)."]}